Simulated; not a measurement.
{"formula": "SnP2O7", "space_group": "P2_1/c", "property": "Bader charges", "method": {"name": "r²SCAN, with Bader's analysis of the density", "program": "our DFT code", "known_error": "In our tests on over 100 crystals, our DFT code's and VASP's mean charges of an element differed by 0.01 e in the median, and by about 0.3 e at most, in perchlorates, where our DFT code's match a calculation with all the electrons."}, "notes": ["Sites are numbered by element in the order of the structure's list, and are given only where an element's atoms differ by 0.05 e or more.", "A Bader charge is not an oxidation state: in a salt it's usually smaller, and in an alloy it also counts how the atoms share the space.", "Our own script averages the atoms' charges, and gives any maximum of the density on a bond between two like atoms of a non-metal or metalloid to those atoms.", "The values leave out spin–orbit coupling.", "The remaining notes are on the crystal's structure and ground state.", "The gap in r²SCAN is typically 20 to 30% too narrow, by our tests."], "values": {"mean_charges_e": {"Sn": 2.79, "P": 3.92, "O": -1.52}, "charges_of_unlike_sites_e": {"O1": -1.5, "O2": -1.5, "O3": -1.49, "O4": -1.52, "O5": -1.5, "O6": -1.6, "O7": -1.52}, "mean_basin_volumes_Å3": {"Sn": 9.4, "P": 2.8, "O": 16.3}}, "structure": {"cell": {"a": 8.698, "b": 5.074, "c": 13.637, "beta": 114.6}, "sites": [["Sn", "4e", 0.2359, 0.2458, 0.4773], ["P", "4e", 0.1803, 0.742, 0.1196], ["P", "4e", 0.34, 0.7465, 0.3628], ["O", "4e", 0.011, 0.6676, 0.6149], ["O", "4e", 0.1747, 0.0452, 0.586], ["O", "4e", 0.2157, 0.57, 0.8808], ["O", "4e", 0.2538, 0.5848, 0.5598], ["O", "4e", 0.3082, 0.0418, 0.8776], ["O", "4e", 0.3135, 0.7288, 0.7409], ["O", "4e", 0.4797, 0.1645, 0.5752]], "relaxed_in": "r²SCAN", "starting_structure": "a calculated one from the Materials Project"}, "ground_state": {"method": "r²SCAN", "program": "our DFT code", "energy_above_hull_meV_per_atom": 0, "magnetic_order": "none"}, "notes_on_the_results": {"notes": ["The basins leave out 6% of the cell, where the density is under 0.001 electrons per bohr³."]}, "run_times": {"this_property": ["Our DFT code, r²SCAN single point with Bader charges (40 atoms, 80 k-points): 36 s on 16 vCPUs (AMD EPYC)."]}}